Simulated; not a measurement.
{"formula": "SrNiAuP", "space_group": "P4/nmm", "property": "plasma frequency and Fermi velocity", "method": {"name": "r²SCAN", "program": "The DFT code and BoltzTraP2 26.3.1", "known_error": "In our tests on 28 metals, its plasma frequencies missed the measured ones by 13% in the median and were mostly too high, most of all in the magnets Fe and FeSn, at 1.7 and 2.6 times the measured."}, "notes": ["BoltzTraP2 interpolated the bands from 819 irreducible k-points. The sums over the Fermi surface are at 300 K, without spin–orbit coupling. The plasma frequency is Drude's, unscreened. All electrons are taken to have one mean free path λ, which isn't calculated. Correlations that make electrons heavier are left out."], "values": {"plasma_frequency_eV": 4.52, "rms_fermi_velocity_1e5_m_per_s": 5.71, "resistivity_times_mean_free_path_1e-16_ohm_m2": 15.5, "lowest_plasma_frequency_eV": 1.57, "highest_plasma_frequency_eV": 5.43, "resistivity_times_mean_free_path_along_best_axis_1e-16_ohm_m2": 11.1, "resistivity_times_mean_free_path_along_worst_axis_1e-16_ohm_m2": 79.3}, "structure": {"origin_choice": 2, "cell": {"a": 3.871, "c": 10.669}, "sites": [["Sr", "2c", 0.25, 0.25, 0.2514], ["Ni", "2a", 0.75, 0.25, 0], ["Au", "2b", 0.75, 0.25, 0.5], ["P", "2c", 0.25, 0.25, 0.892]], "relaxed_in": "r²SCAN", "starting_structure": "a calculated one from the Alexandria database"}, "ground_state": {"method": "r²SCAN", "program": "dft", "energy_above_hull_meV_per_atom": 73, "magnetic_order": "none"}, "notes_on_the_results": {"notes": ["The plasma frequency is 5.43 eV in the ab plane and 1.57 along c, with a root mean square of 4.52. On their own k-mesh, these sums have 0.48 states per eV and atom at the Fermi level.", "The resistivity times λ is 11.1 × 10⁻¹⁶ Ω m² in the ab plane and 79.3 along c, with a harmonic mean of 15.5."]}, "run_times": {"this_property": ["r²SCAN single point with band energies, 2 runs (8 atoms, 294 k-points): 13 s (bands at 140 k-points) and 14 s (bands at 56 k-points) on 4 vCPUs (AMD EPYC).", "r²SCAN single point with band energies, 5 runs (8 atoms, 294 k-points): from 9 s (bands at 320 k-points) to 18 s (bands at 819 k-points) on 16 vCPUs (AMD EPYC), summing to 61 s.", "BoltzTraP2, band interpolation and Boltzmann transport, 4 runs (8 atoms, 5 bands): from 5 s (56 irreducible k-points) to 9 s (819 irreducible k-points) on 4 vCPUs (Intel Xeon), summing to 27 s.", "Together these used 20 vCPU-minutes."]}}